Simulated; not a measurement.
{"formula": "CdZnSeS", "space_group": "P3m1", "property": "effective masses", "method": {"name": "r²SCAN without spin–orbit coupling or phonons, as the bare bands' conductivity masses, averaged over each edge's carriers at 300 K", "program": "The DFT code and BoltzTraP2 26.3.1", "known_error": "In our tests against HSE06 with spin–orbit coupling, r²SCAN's mean masses were 8% off for the electrons of 12 semiconductors and 13% off for the holes of nine, which were mostly too light."}, "notes": ["A carrier's mass is the harmonic mean over directions.", "The distance to the next band is the least at one k-point, among the states within 0.1 eV of the edge.", "Spin–orbit coupling splits a degenerate valence top, and can make the holes' density-of-states mass lighter.", "The remaining notes are on the crystal's structure and ground state.", "The gap in r²SCAN is typically 20 to 30% too narrow, by our tests."], "values": {"electron_mass_mₑ": 0.15, "electron_masses_by_direction_mₑ": {"in the ab plane": 0.16, "along c": 0.15}, "electron_density_of_states_mass_mₑ": 0.15, "effective_density_of_conduction_states_at_300_K_per_cm3": 1.4e+18, "conduction_bottom_at": "Γ", "distance_to_the_next_conduction_band_eV": 1.78, "hole_mass_mₑ": 1.0, "hole_masses_by_direction_mₑ": {"in the ab plane": 0.77, "along c": 2.8}, "hole_density_of_states_mass_mₑ": 1.8, "effective_density_of_valence_states_at_300_K_per_cm3": 6.1e+19, "valence_top_at": "Γ", "distance_to_the_next_valence_band_eV": 0.0}, "structure": {"cell": {"a": 4.041, "c": 6.775}, "sites": [["Cd", "1a", 0, 0, 0], ["Zn", "1b", "1/3", "2/3", 0.4721], ["Se", "1b", "1/3", "2/3", 0.833], ["S", "1a", 0, 0, 0.3733]], "relaxed_in": "r²SCAN", "starting_structure": "a calculated one from the Materials Project"}, "ground_state": {"method": "r²SCAN", "program": "dft", "energy_above_hull_meV_per_atom": 87, "magnetic_order": "none"}, "notes_on_the_results": {"notes": ["Two bands meet at the valence top."]}, "run_times": {"this_property": ["r²SCAN single point with band energies, 6 runs (4 atoms, 144 k-points): from 7 s (bands at 103 k-points) to 12 s (bands at 320 k-points) on 4 vCPUs (AMD EPYC), summing to 64 s.", "BoltzTraP2, band interpolation and Boltzmann transport (4 atoms, 3 bands, 351 irreducible k-points): 34 s on 4 vCPUs (AMD EPYC).", "Together these used 6.5 vCPU-minutes."]}}